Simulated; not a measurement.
{"material": "amorphous SiO₂/largely crystalline HfO₂ with an oxide layer of 50% Ce and 50% Mg", "family": "dipole layers between amorphous silica and largely crystalline hafnia", "design": {"dopant": "Ce", "codopant": "Mg", "share": 50}, "added_cations_1e14_per_cm2": {"Ce": 3.63, "Mg": 3.63}, "method": "Learned potentials made this structure. NEP89 quenched the two films, and PET-MAD relaxed them, and then, with every mass set to 25 u, melted the middle of the stack at 5000 K, held it at 3200 K for 4.5 ps, cooled it to 1400 K in 9 ps and then to 100 K, and relaxed it. r²SCAN at 500 eV (PAW, Γ point, dipole correction) then relaxed it for up to 12 steps, towards 0.12 eV/Å. Atoms tagged 0 stayed where the potentials put them, and those tagged 2 moved as one body. The undoped stacks' and crystalline oxides' values were calculated beforehand in the DFT code, with the same PAW files. A threshold shift is the vacuum step of a blank, which is the same stack with a layer of HfO₂, less this stack's.", "check_against_measurements": "This method missed its check: for six elements, differences between mean shifts were 0.32 V off, where 0.25 was allowed and predicting no change gives 0.44. That supports a large change's direction, and not its size. The other quantities are unchecked. No measured shift was compared for Ce.", "limits": "There is no silicon channel, gate metal or fixed charge, and the layer was put at the interface by hand. The potentials have no explicit long-range electrostatics. PET-MAD's energies favour large dipoles more than r²SCAN's do, so it probably exaggerates differences between layers. The slab's free faces can set its gap. The melt's height is fixed by an assumed volume for each oxide, which the added thickness mostly repeats.", "note": "This is one small glass. Its step scatters from glass to glass by 0.6 to 1.2 V, depending on the layer, so only the mean of many is a prediction. A state's shares are as the DFT code divides it among the atoms, and another division would give other shares.", "zero_of_the_shifts": "The blank only adds HfO₂ to HfO₂, which should shift nothing, yet its vacuum step lies 0.26 ± 0.05 V from that of the stack with no layer, for an unknown cause. So the zero of these shifts is unsure by about that much, and those from the blank were mostly more negative than the measured ones.", "threshold_shift_of_all_cells_V": {"mean": -0.422, "standard_error": 0.064, "cells": 125, "mean_from_the_stack_with_no_layer": -0.147}, "r2SCAN": {"vacuum_step_hafnia_less_silica_eV": -1.784, "slab_gap_eV": 1.405, "highest_filled_state_shares": {"Si": 0.04, "O": 0.94, "Hf": 0.0, "Ce": 0.01, "Mg": 0.01}, "lowest_empty_state_shares": {"Si": 0.0, "O": 0.02, "Hf": 0.0, "Ce": 0.98, "Mg": 0.0}, "threshold_shift_V": -0.618, "largest_force_left_eV_per_angstrom": 0.082, "dopants": {"Ce": {"effective_coordination_number": 4.74, "oxygen_bond_angstrom": 2.225, "share_of_its_oxygens_on_Si": 0.76, "share_of_its_oxygens_on_Hf": 0.43}, "Mg": {"effective_coordination_number": 4.44, "oxygen_bond_angstrom": 2.012, "share_of_its_oxygens_on_Si": 0.69, "share_of_its_oxygens_on_Hf": 0.5}}, "Si_O_Si_bridges": 37, "oxygens_on_one_Si": 22, "O_O_bonds": 0}, "structure_from_the_learned_potentials": {"cell_angstrom": [10.5, 10.5, 29.0], "elements": "Si O O O O O Si Si Si O O Si O O O O Si O Si O O Si Si O O O Si O O Si O O Si Si O Si O Si O O Si Si Si O O O O O Si O O O O O O O O O Si O O O Si O Si O Si O O O Si O Hf Hf Hf O O O O O O O O O O O O Hf Hf Hf O O Hf Hf Hf O Hf Hf O Hf Hf O O O O O Hf O O O Hf Hf O Hf O O O Hf O Hf O O O O O O O O Hf O O O O O O Hf Hf Hf O Hf O O O O Ce O Ce Ce Mg O O O Mg O O O O Mg Ce O O O Mg O", "tags": "11100010111010010101100000010100011110001100100101010010101101101001010122221122211221111112112221212121112211112111221221111222221221212221112211111111111111111111", "positions_angstrom": [[8.232, 6.363, 12.675], [7.245, 7.236, 11.735], [4.059, 9.916, 9.85], [1.648, 9.165, 5.715], [3.771, 7.743, 5.337], [7.476, 1.032, 5.978], [5.979, 4.213, 12.615], [8.667, 5.42, 8.391], [4.401, 7.411, 15.948], [7.569, 4.798, 12.5], [7.601, 2.869, 10.044], [5.131, 8.196, 6.124], [0.949, 2.882, 14.451], [7.151, 5.95, 8.271], [3.136, 3.356, 7.28], [3.825, 7.584, 17.495], [9.757, 3.975, 6.368], [9.795, 6.446, 12.257], [4.71, 3.02, 7.252], [1.408, 1.539, 12.412], [1.789, 4.434, 9.424], [0.182, 9.459, 6.331], [2.316, 7.725, 6.033], [6.136, 0.165, 8.0], [9.752, 8.157, 5.993], [8.655, 4.036, 7.557], [6.038, 0.501, 6.44], [1.72, 8.811, 10.917], [9.465, 2.635, 5.563], [0.406, 2.728, 12.917], [4.958, 1.707, 6.314], [1.26, 6.576, 5.614], [10.224, 6.617, 6.178], [3.324, 8.793, 10.795], [5.944, 2.853, 13.489], [6.049, 2.717, 10.103], [0.888, 7.116, 17.951], [5.891, 5.716, 7.282], [1.317, 1.88, 8.582], [0.708, 3.971, 7.086], [5.631, 10.36, 9.565], [3.494, 5.325, 13.822], [0.189, 0.71, 8.74], [9.818, 6.382, 7.75], [6.339, 9.467, 12.954], [0.458, 9.828, 7.907], [9.933, 0.17, 5.615], [5.764, 1.146, 10.643], [9.016, 1.282, 6.331], [9.325, 2.264, 13.12], [6.062, 6.858, 6.108], [10.368, 0.476, 10.273], [9.345, 1.273, 7.952], [4.539, 5.926, 8.174], [3.586, 7.375, 10.034], [2.402, 7.455, 7.643], [4.061, 0.57, 13.664], [9.585, 5.311, 5.44], [9.15, 1.219, 14.411], [0.187, 3.849, 11.805], [4.741, 8.423, 7.695], [5.424, 3.806, 11.148], [7.184, 8.852, 11.712], [5.104, 2.772, 8.796], [3.727, 9.452, 13.666], [5.697, 9.625, 5.617], [1.774, 3.389, 8.151], [9.258, 5.251, 9.894], [5.662, 4.224, 6.682], [5.048, 5.384, 13.245], [3.788, 7.325, 8.45], [6.585, 9.246, 10.242], [4.341, 4.557, 23.223], [7.841, 9.809, 23.242], [6.091, 1.892, 22.127], [7.841, 0.777, 21.849], [2.654, 7.214, 19.951], [6.396, 4.153, 15.999], [6.093, 8.515, 23.611], [4.342, 3.304, 21.639], [7.845, 8.559, 21.656], [7.319, 9.897, 17.767], [0.879, 1.819, 17.959], [6.089, 5.704, 23.656], [6.088, 0.458, 23.663], [10.474, 0.257, 14.179], [6.444, 4.711, 19.511], [0.688, 8.408, 19.454], [4.236, 8.438, 19.427], [2.522, 5.838, 18.285], [6.083, 2.144, 19.958], [4.341, 0.776, 21.841], [7.73, 6.421, 19.441], [0.934, 3.207, 19.468], [4.34, 9.811, 23.238], [0.841, 0.778, 21.842], [0.841, 4.558, 23.229], [7.939, 3.218, 19.578], [4.343, 8.556, 21.655], [6.099, 0.923, 18.149], [7.84, 4.557, 23.227], [3.38, 3.859, 14.533], [2.591, 0.461, 23.659], [1.05, 4.456, 17.767], [5.81, 0.895, 16.168], [9.105, 4.782, 19.187], [2.593, 7.147, 22.136], [9.588, 3.265, 23.602], [9.415, 1.772, 15.911], [2.781, 1.101, 16.185], [4.545, 3.732, 19.45], [2.703, 0.887, 18.218], [9.594, 8.517, 23.612], [9.126, 0.333, 17.459], [9.502, 7.274, 20.044], [4.377, 2.264, 18.012], [7.842, 6.032, 21.843], [9.59, 1.895, 22.131], [9.348, 4.814, 16.068], [9.592, 7.148, 22.137], [2.593, 5.706, 23.656], [2.557, 2.006, 19.949], [7.911, 1.919, 18.066], [4.654, 10.254, 18.838], [9.682, 2.261, 20.066], [2.592, 3.265, 23.594], [0.836, 3.305, 21.645], [9.592, 0.46, 23.663], [2.591, 1.894, 22.125], [7.84, 3.305, 21.642], [3.468, 6.377, 15.116], [9.591, 5.705, 23.657], [0.843, 6.03, 21.843], [8.943, 9.545, 15.906], [0.841, 8.556, 21.655], [7.606, 5.691, 15.87], [0.841, 9.812, 23.238], [6.092, 7.148, 22.135], [6.09, 3.263, 23.596], [2.009, 0.999, 14.376], [5.975, 7.422, 19.903], [2.616, 4.542, 19.82], [4.342, 6.03, 21.838], [2.591, 8.518, 23.609], [7.027, 9.317, 15.361], [5.993, 7.189, 16.019], [0.963, 5.707, 10.958], [4.859, 2.828, 15.668], [0.137, 3.32, 16.235], [3.99, 8.692, 12.264], [4.387, 8.809, 15.028], [8.72, 9.356, 11.9], [8.791, 3.798, 11.13], [10.118, 9.851, 18.776], [8.129, 6.694, 17.562], [7.988, 6.794, 14.223], [4.185, 4.873, 17.826], [10.001, 5.78, 17.642], [0.218, 9.905, 12.027], [2.398, 5.625, 12.674], [2.325, 9.598, 19.046], [7.667, 0.662, 14.191], [6.004, 0.957, 12.925], [2.106, 9.526, 13.84]]}, "structure_after_r2SCAN": {"cell_angstrom": [10.5, 10.5, 29.0], "elements": "Si O O O O O Si Si Si O O Si O O O O Si O Si O O Si Si O O O Si O O Si O O Si Si O Si O Si O O Si Si Si O O O O O Si O O O O O O O O O Si O O O Si O Si O Si O O O Si O Hf Hf Hf O O O O O O O O O O O O Hf Hf Hf O O Hf Hf Hf O Hf Hf O Hf Hf O O O O O Hf O O O Hf Hf O Hf O O O Hf O Hf O O O O O O O O Hf O O O O O O Hf Hf Hf O Hf O O O O Ce O Ce Ce Mg O O O Mg O O O O Mg Ce O O O Mg O", "tags": "11100010111010010101100000010100011110001100100101010010101101101001010122221122211221111112112221212121112211112111221221111222221221212221112211111111111111111111", "positions_angstrom": [[8.215, 6.445, 12.598], [7.202, 7.239, 11.618], [4.008, 9.953, 9.823], [1.648, 9.165, 5.715], [3.771, 7.743, 5.337], [7.476, 1.032, 5.978], [5.997, 4.254, 12.555], [8.667, 5.42, 8.391], [4.274, 7.425, 15.806], [7.586, 4.856, 12.496], [7.618, 2.849, 10.015], [5.131, 8.196, 6.124], [0.888, 2.947, 14.307], [7.151, 5.95, 8.271], [3.136, 3.356, 7.28], [3.66, 7.548, 17.331], [9.757, 3.975, 6.368], [9.776, 6.582, 12.193], [4.71, 3.02, 7.252], [1.363, 1.589, 12.257], [1.794, 4.445, 9.403], [0.182, 9.459, 6.331], [2.316, 7.725, 6.033], [6.136, 0.165, 8.0], [9.752, 8.157, 5.993], [8.655, 4.036, 7.557], [6.038, 0.501, 6.44], [1.675, 8.789, 10.837], [9.465, 2.635, 5.563], [0.376, 2.778, 12.768], [4.958, 1.707, 6.314], [1.26, 6.576, 5.614], [10.224, 6.617, 6.178], [3.282, 8.805, 10.743], [5.952, 2.889, 13.416], [6.066, 2.724, 10.079], [0.706, 7.12, 17.747], [5.891, 5.716, 7.282], [1.317, 1.88, 8.582], [0.708, 3.971, 7.086], [5.587, 10.384, 9.54], [3.473, 5.332, 13.661], [0.189, 0.71, 8.74], [9.818, 6.382, 7.75], [6.246, 9.45, 12.902], [0.458, 9.828, 7.907], [9.933, 0.17, 5.615], [5.749, 1.16, 10.632], [9.016, 1.282, 6.331], [9.282, 2.327, 12.939], [6.062, 6.858, 6.108], [10.336, 0.456, 10.264], [9.345, 1.273, 7.952], [4.539, 5.926, 8.174], [3.594, 7.38, 10.029], [2.402, 7.455, 7.643], [4.004, 0.61, 13.547], [9.585, 5.311, 5.44], [9.07, 1.292, 14.245], [0.186, 3.958, 11.729], [4.741, 8.423, 7.695], [5.461, 3.859, 11.086], [7.104, 8.852, 11.659], [5.104, 2.772, 8.796], [3.649, 9.5, 13.579], [5.697, 9.625, 5.617], [1.774, 3.389, 8.151], [9.233, 5.263, 9.897], [5.662, 4.224, 6.682], [5.058, 5.426, 13.173], [3.788, 7.325, 8.45], [6.516, 9.247, 10.196], [4.119, 4.559, 23.016], [7.619, 9.812, 23.034], [5.869, 1.895, 21.92], [7.619, 0.78, 21.642], [2.435, 7.201, 19.754], [6.285, 4.201, 15.918], [5.871, 8.517, 23.404], [4.12, 3.306, 21.432], [7.623, 8.561, 21.449], [7.229, 9.936, 17.578], [0.656, 1.743, 17.793], [5.867, 5.706, 23.449], [5.866, 0.461, 23.456], [10.419, 0.352, 14.05], [6.209, 4.715, 19.322], [0.482, 8.398, 19.259], [4.014, 8.432, 19.247], [2.316, 5.822, 18.097], [5.884, 2.122, 19.764], [4.119, 0.779, 21.634], [7.511, 6.439, 19.251], [0.716, 3.18, 19.262], [4.119, 9.813, 23.031], [0.619, 0.78, 21.635], [0.619, 4.561, 23.022], [7.717, 3.245, 19.38], [4.121, 8.559, 21.448], [5.949, 0.898, 17.974], [7.618, 4.559, 23.02], [3.333, 3.831, 14.283], [2.369, 0.463, 23.452], [0.83, 4.436, 17.588], [5.706, 0.883, 15.974], [8.885, 4.793, 18.986], [2.371, 7.149, 21.929], [9.366, 3.267, 23.395], [9.277, 1.894, 15.728], [2.642, 1.128, 16.037], [4.33, 3.709, 19.253], [2.549, 0.864, 18.046], [9.372, 8.52, 23.405], [9.055, 0.466, 17.33], [9.295, 7.268, 19.836], [4.243, 2.243, 17.805], [7.62, 6.035, 21.636], [9.368, 1.898, 21.924], [9.209, 4.907, 15.841], [9.371, 7.15, 21.93], [2.371, 5.708, 23.449], [2.384, 2.016, 19.732], [7.712, 1.976, 17.85], [4.476, 10.218, 18.592], [9.457, 2.254, 19.849], [2.37, 3.268, 23.387], [0.614, 3.307, 21.438], [9.37, 0.462, 23.456], [2.369, 1.896, 21.918], [7.619, 3.307, 21.434], [3.382, 6.368, 14.955], [9.369, 5.708, 23.45], [0.621, 6.032, 21.636], [8.906, 9.683, 15.777], [0.62, 8.558, 21.448], [7.461, 5.754, 15.69], [0.619, 9.814, 23.03], [5.87, 7.15, 21.928], [5.868, 3.265, 23.389], [1.954, 1.079, 14.21], [5.759, 7.425, 19.706], [2.4, 4.539, 19.628], [4.12, 6.032, 21.631], [2.369, 8.52, 23.402], [6.973, 9.376, 15.249], [5.865, 7.225, 15.859], [0.938, 5.796, 10.846], [4.79, 2.851, 15.528], [-0.016, 3.425, 16.011], [3.928, 8.694, 12.215], [4.24, 8.854, 14.957], [8.619, 9.39, 11.884], [8.782, 3.789, 11.12], [9.921, 9.864, 18.65], [7.941, 6.723, 17.38], [7.92, 6.956, 14.114], [3.954, 4.821, 17.609], [9.802, 5.809, 17.477], [0.15, 9.833, 11.987], [2.411, 5.687, 12.501], [2.14, 9.582, 18.853], [7.61, 0.702, 14.008], [5.959, 0.982, 12.817], [2.022, 9.592, 13.704]]}, "run_times": ["melt and quench of 2 cells with the learned potential PET-MAD, 64 runs (164 atoms): 2,116 to 5,305 s each on 4 vCPUs (AMD EPYC, Intel Xeon).", "r²SCAN relaxation, 128 runs (164 atoms): 418 to 20,547 s each on 16 vCPUs (AMD EPYC, Intel Xeon).", "HSE06 single point, 4 runs (164 atoms): 503 to 865 s each on 16 vCPUs (AMD EPYC, Intel Xeon)."]}